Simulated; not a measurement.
{"material": "amorphous Si₆₈K₂₂P₁₀ oxide", "family": "silicate glasses and oxynitrides", "design": {"base": "Si", "second": "P", "second_percent": 10, "third": "K", "third_percent": 22, "fourth": null, "fourth_percent": 0, "nitrogen": 0}, "nominal_atomic_percent": {"K": 8.09, "O": 63.24, "P": 3.68, "Si": 25.0}, "method": "One cell of this glass, which learned potentials quenched from the melt and DFT then relaxed. One cell's values scatter about the glass's. Springs kept the hot anions from pairing. So fast a quench leaves more disorder than a real glass has, and the composition may really crystallise or unmix. VASP then calculated the cells in r²SCAN+rVV10 at one k-point, without spin. A cell counts as relaxed if no force is over 0.15 eV/Å. A learned potential proposes how the ions follow a strain or a field, and directions in which it slides are pinned. That can leave one cell's modulus a fifth too high. The moduli are Voigt's averages, an upper bound. Neighbours are counted within 1.32 times the cation's usual distance to its three nearest anions, and their means are over the cations. The mean bond length averages each kind of bond's median. The formation energy is from the elements' crystals and molecules, whose runs had their own cutoff and k-meshes, with no correction. The electrons' responses are plain r²SCAN's. The spectrum is of independent electrons on a finer mesh, with the empty bands raised by HSE06's shift. Tauc's line is fitted where α is 30,000 to 200,000 per cm, and no gap is given where it ends well below the cells' lowest transitions. The index is at 633 nm, from ε∞ in a finite field, with that spectrum's dispersion.", "check_against_measurements": {"summary": "Against measurements on dense films and bulk glasses of oxides and oxynitrides, this method's mean error, and its root-mean-square error in a change, were: density 1% low and 5% (45 cases); Young's modulus 18% low and 21% (29 cases); index 1% high and 3% (34 cases); dielectric constant κ 3% low and 37% (76 cases); Tauc gap 13% low and 23% (31 cases, and 1 with no value). Over amorphous materials of all sorts, they were 1% high and 2% for 50 bond lengths, and 1% high and 13% for 53 coordination numbers. No formation energy or thermal conductivity was compared.", "properties": {"density": {"bar": "met", "least_change_taken_as_resolved": "12%"}, "Young's modulus": {"bar": "missed, with an error in a change of 21% (23% among films), against a bar of 11% and 64% for predicting no change", "least_change_taken_as_resolved": "26%"}, "refractive index": {"bar": "missed, with an error in a change of 4.1% among films, against a bar of 3.5% and 19% for predicting no change", "least_change_taken_as_resolved": "7%"}, "dielectric constant κ": {"bar": "missed, with an error in a change of 37% (45% among films), against a bar of 15% and 90% for predicting no change", "least_change_taken_as_resolved": "45%"}, "Tauc gap": {"bar": "missed, with an error in a change of 23%, against a bar of 9% and 39% for predicting no change", "least_change_taken_as_resolved": "26%"}, "mean bond length": {"bar": "missed, with an error in a change of 2.7% among films, against a bar of 2% and 22% for predicting no change", "least_change_taken_as_resolved": "4%"}, "mean coordination number": {"bar": "missed, with an error in a change of 13% (15% among films), against a bar of 10% and 69% for predicting no change", "least_change_taken_as_resolved": "17%"}}}, "atoms_in_the_cell": {"K": 8, "O": 64, "P": 4, "Si": 25}, "density_g_per_cm3": 2.169, "youngs_modulus_gpa": 35.193, "mean_coordination": 4.541, "mean_bond_length_angstrom": 2.003, "formation_energy_ev_per_atom": -2.798, "bulk_modulus_gpa": 20.314, "shear_modulus_gpa": 14.527, "failures": [], "structure_from_the_learned_potential": {"cubic_cell_side_angstrom": 11.793, "positions_angstrom": {"K": [[10.511, 10.065, 6.902], [1.454, 8.65, 3.928], [7.798, 2.678, 1.656], [5.473, 9.138, 3.303], [0.713, 1.731, 5.169], [8.839, 3.307, 5.482], [7.159, 6.936, 6.145], [4.074, 4.639, 7.31]], "O": [[5.728, 0.254, 7.647], [2.572, 9.667, 10.897], [11.442, 11.354, 11.777], [5.515, 8.717, 7.797], [4.1, 1.175, 2.103], [3.82, 5.879, 0.391], [4.199, 1.592, 11.275], [4.659, 7.933, 5.592], [6.616, 11.37, 10.026], [2.344, 5.88, 2.635], [9.593, 7.869, 5.972], [0.451, 8.514, 11.547], [6.098, 6.812, 9.545], [10.286, 4.343, 11.476], [10.212, 10.959, 3.523], [0.415, 6.035, 7.08], [9.876, 9.661, 1.408], [3.212, 9.451, 7.061], [0.049, 0.702, 2.32], [11.322, 3.978, 5.612], [10.399, 8.492, 3.478], [1.39, 10.239, 1.531], [3.839, 11.271, 9.372], [11.521, 6.519, 4.612], [3.951, 1.965, 8.565], [1.197, 6.046, 0.244], [8.66, 5.358, 1.487], [5.382, 2.794, 3.714], [8.926, 6.304, 3.917], [9.392, 0.389, 1.305], [11.395, 2.57, 9.863], [6.469, 1.954, 9.691], [7.558, 8.952, 9.452], [10.44, 6.854, 0.122], [10.462, 4.759, 8.795], [9.106, 10.566, 10.858], [8.807, 2.991, 9.914], [4.656, 3.581, 1.28], [0.207, 6.651, 9.674], [4.42, 5.17, 4.12], [3.585, 7.095, 7.795], [9.681, 1.852, 3.538], [7.017, 4.669, 3.312], [8.081, 9.635, 3.269], [0.991, 1.962, 7.815], [6.802, 7.16, 2.388], [5.06, 9.063, 10.406], [1.912, 5.092, 5.082], [7.744, 1.987, 7.715], [8.375, 5.962, 10.663], [3.394, 10.478, 4.714], [2.837, 3.329, 3.215], [6.27, 4.352, 5.842], [8.336, 11.395, 8.422], [2.607, 8.031, 1.243], [6.182, 4.906, 11.425], [4.319, 10.998, 0.299], [3.225, 0.12, 6.825], [4.028, 3.971, 10.399], [6.974, 4.512, 8.892], [1.224, 10.611, 6.027], [1.98, 2.344, 10.148], [2.041, 0.711, 0.566], [1.196, 4.283, 8.883]], "P": [[2.724, 10.608, 6.036], [9.511, 9.66, 2.956], [0.938, 2.729, 9.058], [4.198, 8.176, 6.986]], "Si": [[6.911, 5.569, 10.139], [0.314, 5.315, 5.573], [2.503, 6.412, 1.129], [4.046, 10.283, 10.631], [9.915, 10.941, 0.377], [4.197, 0.405, 8.088], [7.782, 6.027, 2.753], [0.108, 6.973, 11.258], [4.227, 2.713, 2.6], [1.781, 9.142, 0.389], [0.771, 11.699, 1.117], [6.97, 0.658, 8.641], [3.657, 0.637, 0.648], [3.614, 2.447, 10.069], [9.385, 5.65, 0.106], [10.22, 3.696, 10.002], [6.032, 8.401, 9.307], [10.224, 0.656, 2.74], [7.937, 10.504, 9.744], [0.108, 5.502, 8.542], [4.654, 4.568, 0.003], [5.815, 4.287, 4.354], [10.046, 7.264, 4.61], [2.865, 4.882, 3.803], [7.485, 2.974, 8.969]]}}, "structure_relaxed_by_dft": {"cubic_cell_side_angstrom": 11.831, "positions_angstrom": {"K": [[10.581, 10.089, 6.961], [1.481, 8.647, 3.934], [7.87, 2.708, 1.763], [5.583, 9.165, 3.336], [0.76, 1.751, 5.203], [8.879, 3.265, 5.584], [7.252, 6.904, 6.271], [4.174, 4.651, 7.342]], "O": [[5.724, 0.244, 7.696], [2.574, 9.713, 10.96], [11.453, 11.389, 0.004], [5.566, 8.746, 7.836], [4.113, 1.204, 2.086], [3.798, 5.92, 0.337], [4.166, 1.608, 11.291], [4.772, 7.953, 5.617], [6.58, 11.406, 10.086], [2.364, 5.862, 2.614], [9.655, 7.87, 6.004], [0.45, 8.526, 11.542], [6.141, 6.846, 9.581], [10.328, 4.352, 11.483], [10.291, 10.998, 3.561], [0.415, 6.069, 7.083], [9.887, 9.709, 1.461], [3.291, 9.46, 7.06], [0.073, 0.703, 2.338], [11.365, 3.974, 5.681], [10.471, 8.534, 3.516], [1.356, 10.249, 1.535], [3.821, 11.293, 9.401], [11.532, 6.498, 4.601], [3.932, 1.955, 8.584], [1.165, 6.053, 0.254], [8.732, 5.352, 1.492], [5.437, 2.859, 3.653], [8.93, 6.384, 3.895], [9.434, 0.407, 1.374], [11.404, 2.579, 9.85], [6.471, 1.964, 9.753], [7.574, 9.007, 9.527], [10.458, 6.874, 0.072], [10.481, 4.78, 8.797], [9.069, 10.64, 10.972], [8.817, 3.017, 9.919], [4.59, 3.622, 1.251], [0.223, 6.631, 9.692], [4.409, 5.191, 4.162], [3.66, 7.106, 7.785], [9.771, 1.86, 3.614], [6.976, 4.819, 3.258], [8.163, 9.67, 3.391], [0.975, 1.907, 7.841], [6.943, 7.289, 2.192], [5.045, 9.081, 10.435], [1.894, 5.11, 5.075], [7.709, 1.995, 7.748], [8.392, 5.931, 10.693], [3.419, 10.494, 4.726], [2.857, 3.325, 3.252], [6.331, 4.369, 5.811], [8.34, 11.467, 8.521], [2.57, 8.042, 1.251], [6.164, 4.925, 11.45], [4.347, 11.053, 0.286], [3.234, 0.081, 6.841], [4.009, 3.987, 10.402], [6.959, 4.524, 8.919], [1.262, 10.568, 6.056], [1.95, 2.364, 10.161], [2.043, 0.682, 0.564], [1.169, 4.257, 8.841]], "P": [[2.759, 10.602, 6.051], [9.573, 9.702, 3.016], [0.914, 2.711, 9.057], [4.281, 8.196, 6.998]], "Si": [[6.917, 5.581, 10.174], [0.304, 5.323, 5.587], [2.488, 6.423, 1.114], [4.05, 10.319, 10.669], [9.926, 10.992, 0.429], [4.183, 0.389, 8.118], [7.824, 6.12, 2.687], [0.101, 6.982, 11.269], [4.239, 2.741, 2.581], [1.761, 9.161, 0.387], [0.766, 11.724, 1.124], [6.956, 0.663, 8.7], [3.664, 0.645, 0.636], [3.587, 2.458, 10.082], [9.42, 5.652, 0.09], [10.236, 3.711, 10.003], [6.055, 8.439, 9.359], [10.298, 0.666, 2.793], [7.926, 10.566, 9.833], [0.102, 5.504, 8.536], [4.628, 4.597, 11.798], [5.839, 4.348, 4.329], [10.08, 7.289, 4.616], [2.863, 4.888, 3.811], [7.474, 2.982, 9.006]]}}, "run_times": ["melt and quench on the learned potential PET-MAD-S 1.6 (with VASP's single points, to correct its pressure), 6 runs (101 to 102 atoms): 7,826 to 13,960 s each on 4 vCPUs (AMD EPYC).", "r²SCAN+rVV10 relaxation in VASP, 6 runs (101 to 102 atoms): 372 to 1,907 s each on 16 vCPUs (AMD EPYC).", "r²SCAN response to a field in VASP, 4 runs (101 to 102 atoms): 1,896 to 2,676 s each on 16 vCPUs (AMD EPYC).", "r²SCAN response to a field in VASP (again, by damped steps, as the Born charges had missed their sum rule) (101 atoms): 2,874 s on 16 vCPUs (AMD EPYC).", "r²SCAN+rVV10 force constants in VASP, 4 runs (101 to 102 atoms): 452 to 843 s each on 16 vCPUs (AMD EPYC, Intel Xeon).", "r²SCAN+rVV10 elastic constants in VASP, 6 runs (101 to 102 atoms): 938 to 1,898 s each on 16 vCPUs (AMD EPYC, Intel Xeon).", "HSE06 levels in VASP, 4 runs (101 to 102 atoms): 198 to 318 s each on 16 vCPUs (AMD EPYC).", "r²SCAN optical spectrum in VASP, 4 runs (101 to 102 atoms): 793 to 1,054 s each on 16 vCPUs (AMD EPYC)."]}